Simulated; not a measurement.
{"formula": "Sr2ZnIrO6", "space_group": "I4/m", "property": "Mössbauer parameters", "of": {"nucleus": "193Ir"}, "method": {"name": "r²SCAN", "program": "dft", "known_error": "These runs use the DFT code's usual PAW data, as the ground state did."}, "notes": ["The hyperfine field rests on the calculated magnetic order, leaves out its orbital and dipolar parts, which can be as large, and isn't given as a value. It has hardly been tested at this nucleus, and may be several times off.", "Spin–orbit coupling is left out, which can move the gradients at and beside Ir. In our tests it moved some heavy elements' by next to nothing, and Bi's in Bi₂Se₃ by over half.", "The gradients are those of the magnetic state, whose order, uneven filling of the orbitals or slight distortion can give a site a gradient or an asymmetry that the structure's symmetry forbids.", "The gradient at Ir depends on how its open d shell is filled, which spin–orbit coupling, left out here, can change. In our tests on four salts of Fe with nearly degenerate d orbitals, the splittings were mostly 1.6 to 3 times too large.", "The remaining notes are on the crystal's structure and ground state.", "The magnetic orders were compared without spin–orbit coupling, which is strong on Ir, and can change which is lowest.", "r²SCAN can choose the wrong magnetic order, or give one to a crystal that really has none."], "caution": "The crystal's structure or ground state is in some doubt; see the notes after the results.", "structure": {"cell": {"a": 5.543, "c": 8.038}, "sites": [["Sr", "4d", 0, 0.5, 0.25], ["Zn", "2a", 0, 0, 0], ["Ir", "2b", 0, 0, 0.5], ["O", "4e", 0, 0, 0.2597], ["O", "8h", 0.2147, 0.3015, 0]], "relaxed_in": "r²SCAN", "starting_structure": "a calculated one from the Open Quantum Materials Database"}, "values": {"sites": {"Ir": {"isomer_shift_mm_per_s": 0.84, "quadrupole_splitting_mm_per_s": 0.35, "Vzz_1e21_V_per_m2": 2.24, "asymmetry": 0, "Vzz_axis": "along c (towards a neighbouring O)", "contact_hyperfine_field_T": null}}}, "ground_state": {"method": "r²SCAN", "program": "dft", "energy_above_hull_meV_per_atom": 0, "magnetic_order": "antiferromagnetic"}, "notes_on_the_results": {"notes": ["The parameters are for atoms at rest. Velocities are for the γ ray of 73 keV. The splitting has the sign of eQVzz, for the ground level's tabulated quadrupole moment Q of +751 mb (Stone, IAEA, INDC(NDS)-0833, 2021).", "At Ir the calculation gives a contact hyperfine field of size 90.3 T.", "By Löwdin's projections in the DFT code, Ir's d orbitals hold 6.55 electrons, and dxy + dx²−y² − (dxz + dyz)/2 − dz² is +0.01, with z along the axis of Vzz. These counts move charge from anions to cations, so they compare only between sites with like neighbours, and to about 0.03 electron. A positive imbalance makes Vzz more positive, but uneven p orbitals, which aren't counted, often outweigh it.", "The isomer shift is against Ir metal, from the density at the nucleus by a straight line that is fitted to the measured shifts of 7 sites. So few sites make the known error itself unsure, and five of them are complex ions, which we calculated in salts of our own choice.", "The remaining notes are on the crystal's structure and ground state.", "Without a U, the gap in r²SCAN of a compound with moments on an open d shell can be several times too narrow."]}, "run_times": {"this_property": ["r²SCAN single point with electric field gradients (20 atoms, 150 k-points, spin-polarised): 41 s on 4 vCPUs (Intel Xeon).", "r²SCAN single point (20 atoms, 150 k-points, spin-polarised): 19 s on 16 vCPUs (AMD EPYC).", "Together these used 7.8 vCPU-minutes."]}}